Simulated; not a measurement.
{"material": "amorphous Y₀.₇Nd₀.₃O₁.₅ on monolayer WSe₂", "family": "amorphous insulators on monolayer channels", "design": {"channel": "WSe2", "host": "Y", "guest": "Nd", "share": 0.3, "nitrogen": 0}, "what": "one cell of amorphous Y₀.₇Nd₀.₃O₁.₅", "formula": "Nd12Y28O60", "method": "Quenched from the melt with the learned potential PET-MAD, which also gave the vibrations, and relaxed with its cell in r²SCAN (our DFT code). The gap with vibrations is from one snapshot, so its difference from the gap at rest is noisy. A gap is at Γ. It passes over one filled level for every 20 anions, and up to as many empty ones that are spread over fewer than ten atoms. The optical permittivity is from r²SCAN in VASP.", "check_against_measurements": {"summary": "This method failed its check, against 20 barriers for holes by photoemission on MoS₂ and WS₂ of one or more layers. A change of insulator was 1.31 eV off (root mean square), where 0.5 was allowed and predicting no change gives 1.28. The values were 1.0 eV off, and the worst, one each of TiO₂ and ZnO, 2.5 eV. Three changes of channel on silica were 0.95 eV off, against 0.57. Six conduction edges by internal photoemission were from 0.4 eV too low to 1.4 eV too high. These figures are from before hydrogen was tethered to the anions in the melt. The channel's gap, which the barrier for electrons subtracts, is unchecked, as are the density, the permittivity and the bonds.", "properties": {}}, "known_limit": "Where our DFT code holds a lanthanide's 4f shell in the core, it uses pslibrary's PAW files with an added f projector. That projector was set by agreement with VASP, so a repeat in VASP isn't wholly independent.", "caveats": ["The learned potential treated Nd as La. DFT has Nd with its 4f shell in the core, so the edges leave out any 4f levels.", "By our own rule, a cell is partly crystallised if its cations' strongest Bragg peak is over half a perfect crystal's. Glassy ones have 0.15 to 0.4 of it, and some lie between.", "The hybrid's gaps of these glasses can miss those of real films by about 2 eV either way. Silica's is 9.9 eV against a measured 8.9 (Afanas'ev and Stesmans, 2000)."], "quench_ps": 14.1, "partly_crystallised": false, "density_g_cm3": 5.46, "optical_permittivity_zz": 3.876, "gap_ev": {"r2scan": 4.07, "hse06": 5.024, "dielectric_dependent_pbe0": 5.828, "dielectric_dependent_pbe0_with_vibrations": 5.566}, "cations": {"Nd": {"anions_around": 6.25, "median_bond_angstrom": 2.419}, "Y": {"anions_around": 6.0, "median_bond_angstrom": 2.273}}, "largest_force_left_ev_angstrom": 0.031, "structure_from_learned_potential": {"lattice_angstrom": [[11.702, 0.0, 0.0], [0.0, 11.702, 0.0], [0.0, 0.0, 11.702]], "sites_fractional": [["Nd", 0.9242, 0.7988, 0.4438], ["O", 0.7357, 0.6657, 0.8903], ["O", 0.2918, 0.0694, 0.6104], ["Y", 0.2611, 0.7525, 0.8826], ["Nd", 0.2131, 0.3367, 0.261], ["Y", 0.0065, 0.0512, 0.1653], ["Y", 0.5632, 0.962, 0.0425], ["Y", 0.5066, 0.449, 0.1292], ["O", 0.1449, 0.3473, 0.8239], ["O", 0.162, 0.9305, 0.2396], ["O", 0.8051, 0.4978, 0.6621], ["Y", 0.6841, 0.0371, 0.522], ["O", 0.7794, 0.9947, 0.6723], ["Y", 0.9609, 0.053, 0.598], ["O", 0.5745, 0.4478, 0.9475], ["Y", 0.5028, 0.2715, 0.8898], ["Y", 0.1978, 0.0385, 0.4029], ["O", 0.0522, 0.6924, 0.562], ["Nd", 0.3932, 0.9897, 0.7704], ["Y", 0.7527, 0.9714, 0.2734], ["O", 0.8538, 0.0104, 0.4424], ["O", 0.4787, 0.6421, 0.1365], ["Y", 0.9509, 0.241, 0.3954], ["O", 0.9412, 0.4869, 0.855], ["Y", 0.6426, 0.3621, 0.3468], ["Nd", 0.3286, 0.7134, 0.2606], ["O", 0.2675, 0.6048, 0.5596], ["O", 0.3687, 0.5986, 0.8593], ["Y", 0.7597, 0.2144, 0.1029], ["Nd", 0.8397, 0.8114, 0.0069], ["Nd", 0.4071, 0.4987, 0.4641], ["O", 0.5685, 0.2186, 0.7207], ["Y", 0.1084, 0.5456, 0.4576], ["O", 0.3894, 0.2982, 0.0635], ["Nd", 0.2487, 0.4986, 0.7291], ["Nd", 0.532, 0.673, 0.9315], ["O", 0.1373, 0.1061, 0.0322], ["Y", 0.1955, 0.2103, 0.6756], ["O", 0.3156, 0.3453, 0.5964], ["O", 0.0269, 0.6607, 0.3281], ["Y", 0.0356, 0.0007, 0.8897], ["O", 0.8355, 0.3927, 0.0784], ["O", 0.7883, 0.3032, 0.8237], ["O", 0.6631, 0.5182, 0.2279], ["O", 0.8712, 0.2269, 0.5875], ["Y", 0.7686, 0.4675, 0.9216], ["Y", 0.4894, 0.8281, 0.5166], ["O", 0.0801, 0.9265, 0.5181], ["O", 0.6096, 0.1446, 0.966], ["O", 0.0323, 0.8942, 0.0402], ["O", 0.2135, 0.9384, 0.8733], ["O", 0.9118, 0.8689, 0.8285], ["Y", 0.4673, 0.1755, 0.2065], ["O", 0.151, 0.3958, 0.0833], ["O", 0.228, 0.7479, 0.0811], ["Y", 0.2079, 0.7962, 0.5724], ["Nd", 0.8795, 0.5122, 0.2477], ["O", 0.597, 0.7337, 0.6418], ["O", 0.4894, 0.6766, 0.39], ["O", 0.9556, 0.6403, 0.0811], ["O", 0.6271, 0.0706, 0.1862], ["O", 0.8194, 0.3765, 0.3784], ["O", 0.1229, 0.6338, 0.8308], ["O", 0.334, 0.8162, 0.7037], ["O", 0.0578, 0.4643, 0.6312], ["O", 0.0995, 0.1652, 0.287], ["Y", 0.0633, 0.5254, 0.9802], ["O", 0.9087, 0.8801, 0.2294], ["Nd", 0.7064, 0.3272, 0.6258], ["Nd", 0.755, 0.1001, 0.8383], ["O", 0.4007, 0.0378, 0.104], ["Y", 0.6289, 0.6965, 0.2658], ["O", 0.837, 0.7316, 0.6145], ["Y", 0.7384, 0.8207, 0.7432], ["O", 0.3489, 0.149, 0.3568], ["O", 0.5969, 0.457, 0.5099], ["O", 0.0501, 0.4001, 0.3482], ["Y", 0.248, 0.9504, 0.0667], ["O", 0.6749, 0.833, 0.1393], ["O", 0.611, 0.2977, 0.1746], ["Y", 0.059, 0.7712, 0.1783], ["O", 0.8755, 0.0809, 0.0017], ["O", 0.315, 0.8473, 0.4291], ["O", 0.5172, 0.9953, 0.5991], ["O", 0.8581, 0.1449, 0.2436], ["Y", 0.2233, 0.2571, 0.9724], ["O", 0.3358, 0.1912, 0.8306], ["O", 0.2597, 0.5422, 0.3264], ["Nd", 0.4375, 0.1868, 0.5352], ["O", 0.6737, 0.9141, 0.8962], ["O", 0.6378, 0.8897, 0.4061], ["Y", 0.9591, 0.6157, 0.7072], ["O", 0.4281, 0.8474, 0.9468], ["O", 0.6222, 0.2029, 0.4565], ["O", 0.7783, 0.6604, 0.3791], ["Y", 0.9627, 0.3357, 0.7402], ["O", 0.4401, 0.3747, 0.3067], ["O", 0.0273, 0.1411, 0.7581], ["Y", 0.7059, 0.6123, 0.5479], ["O", 0.0907, 0.1698, 0.5194]]}, "structure_after_r2scan": {"lattice_angstrom": [[11.872, -0.294, -0.034], [-0.294, 11.494, 0.017], [-0.034, 0.017, 11.553]], "sites_fractional": [["Nd", 0.9256, 0.7975, 0.4436], ["O", 0.7385, 0.664, 0.8951], ["O", 0.2875, 0.0651, 0.6063], ["Y", 0.2772, 0.7507, 0.8834], ["Nd", 0.2107, 0.3471, 0.2534], ["Y", 0.0038, 0.0573, 0.1624], ["Y", 0.5686, 0.9566, 0.0414], ["Y", 0.5083, 0.4475, 0.1286], ["O", 0.1497, 0.3432, 0.813], ["O", 0.1529, 0.9454, 0.2403], ["O", 0.7985, 0.5018, 0.6704], ["Y", 0.677, 0.0316, 0.5241], ["O", 0.7749, 0.9977, 0.678], ["Y", 0.9531, 0.0531, 0.5964], ["O", 0.5784, 0.4487, 0.946], ["Y", 0.5073, 0.27, 0.8861], ["Y", 0.1896, 0.0537, 0.4022], ["O", 0.0534, 0.6955, 0.5617], ["Nd", 0.3938, 0.993, 0.7683], ["Y", 0.7532, 0.9689, 0.2755], ["O", 0.8451, 0.9963, 0.4472], ["O", 0.4823, 0.644, 0.1306], ["Y", 0.949, 0.252, 0.3947], ["O", 0.9464, 0.4848, 0.8569], ["Y", 0.6385, 0.3651, 0.3501], ["Nd", 0.3363, 0.7078, 0.2581], ["O", 0.2679, 0.6066, 0.5558], ["O", 0.3723, 0.5923, 0.8545], ["Y", 0.7567, 0.2146, 0.1095], ["Nd", 0.8402, 0.8127, 0.0145], ["Nd", 0.4039, 0.4939, 0.4655], ["O", 0.5592, 0.2262, 0.7121], ["Y", 0.1079, 0.5482, 0.4558], ["O", 0.3907, 0.2906, 0.0654], ["Nd", 0.2443, 0.5041, 0.7245], ["Nd", 0.5389, 0.6668, 0.9273], ["O", 0.1387, 0.1101, 0.0281], ["Y", 0.1974, 0.2089, 0.673], ["O", 0.3184, 0.3459, 0.5954], ["O", 0.0203, 0.6612, 0.3295], ["Y", 0.0454, 0.9895, 0.8828], ["O", 0.8344, 0.3955, 0.083], ["O", 0.7866, 0.2999, 0.8212], ["O", 0.6639, 0.5207, 0.2263], ["O", 0.8703, 0.2275, 0.586], ["Y", 0.7721, 0.4693, 0.9198], ["Y", 0.4797, 0.8163, 0.5259], ["O", 0.0754, 0.9322, 0.5164], ["O", 0.6101, 0.1381, 0.9587], ["O", 0.0307, 0.8956, 0.0411], ["O", 0.2198, 0.934, 0.8738], ["O", 0.9175, 0.8574, 0.8268], ["Y", 0.4664, 0.1675, 0.2095], ["O", 0.1615, 0.4048, 0.0742], ["O", 0.2276, 0.753, 0.0864], ["Y", 0.206, 0.8067, 0.5683], ["Nd", 0.8726, 0.5202, 0.2501], ["O", 0.5979, 0.7294, 0.6482], ["O", 0.4885, 0.6688, 0.3933], ["O", 0.9517, 0.6439, 0.0823], ["O", 0.6301, 0.0695, 0.1884], ["O", 0.8134, 0.3815, 0.3866], ["O", 0.1301, 0.6353, 0.8297], ["O", 0.3374, 0.8153, 0.6966], ["O", 0.052, 0.4659, 0.628], ["O", 0.0975, 0.1774, 0.2858], ["Y", 0.0647, 0.5352, 0.985], ["O", 0.9076, 0.8791, 0.2307], ["Nd", 0.71, 0.3247, 0.6244], ["Nd", 0.7647, 0.097, 0.8477], ["O", 0.4071, 0.0188, 0.11], ["Y", 0.6274, 0.6983, 0.27], ["O", 0.8392, 0.7347, 0.6136], ["Y", 0.7438, 0.8173, 0.7481], ["O", 0.3484, 0.1516, 0.3582], ["O", 0.5904, 0.451, 0.5167], ["O", 0.0441, 0.4093, 0.335], ["Y", 0.2425, 0.9568, 0.0715], ["O", 0.6793, 0.8327, 0.1408], ["O", 0.6085, 0.2961, 0.1751], ["Y", 0.0594, 0.7762, 0.1837], ["O", 0.8727, 0.0763, 0.01], ["O", 0.3142, 0.8333, 0.4205], ["O", 0.5106, 0.9938, 0.6003], ["O", 0.859, 0.147, 0.2484], ["Y", 0.2283, 0.2634, 0.966], ["O", 0.3378, 0.1873, 0.8302], ["O", 0.2582, 0.5389, 0.3246], ["Nd", 0.4393, 0.187, 0.5389], ["O", 0.688, 0.9082, 0.9042], ["O", 0.6263, 0.8847, 0.4051], ["Y", 0.9603, 0.6203, 0.7087], ["O", 0.4452, 0.8443, 0.9272], ["O", 0.6191, 0.1988, 0.4569], ["O", 0.7761, 0.6631, 0.3799], ["Y", 0.9657, 0.332, 0.7396], ["O", 0.4389, 0.3798, 0.3058], ["O", 0.0223, 0.1366, 0.7599], ["Y", 0.7029, 0.6121, 0.5515], ["O", 0.0861, 0.178, 0.5201]]}, "run_times": ["r²SCAN and HSE06 on the channel in our DFT code, 2 runs (3 to 12 atoms): 24 to 45 s each on 16 vCPUs (AMD EPYC, Intel Xeon).", "melt, quench and vibrations of the glass with PET-MAD, 6 runs (100 atoms): 1,949 to 3,194 s each on 4 vCPUs (AMD EPYC).", "r²SCAN relaxation of the glass in our DFT code, 6 runs (100 atoms): 125 to 705 s each on 16 vCPUs (AMD EPYC).", "levels of the glass in our DFT code, once with HSE06 and twice with dielectric-dependent PBE0, 6 runs (100 atoms): 237 to 841 s each on 16 vCPUs (AMD EPYC, Intel Xeon).", "melt and quench of the film with PET-MAD, 16 runs (127 atoms): 1,577 to 3,429 s each on 4 vCPUs (AMD EPYC).", "relaxation of the sheet on the film with PET-MAD and D3, 16 runs (163 atoms): 368 to 1,013 s each on 4 vCPUs (AMD EPYC).", "r²SCAN+rVV10 relaxation of the stack in our DFT code, 16 runs (163 atoms): 98 to 196 s each on 16 vCPUs (AMD EPYC, Intel Xeon)."]}